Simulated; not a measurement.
{"formula": "In3AsP2", "space_group": "Cc", "property": "point defect", "of": {"defect": "P vacancy", "site": ["P", "4a", 0.3825, 0.417, 0.1282]}, "method": {"name": "DD-RSH-CAM supercell at one k-point, with the atoms held where r²SCAN+rVV10 left them after a search in PBEsol, and corrected for its size", "program": "VASP 6.6.1, with our DFT code for the band gap and the permittivities, and pydefect 0.10.1 for the correction", "known_error": "Seven anion vacancies' levels were 0.2 eV from measured ones on average."}, "caution": "Some of these results are doubtful; see the notes after them.", "values": {"host_band_gap_eV": 1.12, "stable_charges": [3, 1, -1], "further_charges_may_be_stable": true, "transition_levels": [{"charges": "+3/+1", "above_valence_band_eV": 0.1, "below_conduction_band_eV": 1.02}, {"charges": "+1/-1", "above_valence_band_eV": 0.89, "below_conduction_band_eV": 0.23}]}, "structure": {"cell": {"a": 7.286, "b": 12.624, "c": 7.284, "beta": 109.45}, "sites": [["In", "4a", 0, 0.083, 0], ["In", "4a", 0.0097, 0.2459, 0.5008], ["In", "4a", 0.0118, 0.4124, 0.0086], ["As", "4a", 0.3821, 0.0842, 0.1275], ["P", "4a", 0.3819, 0.2517, 0.6285], ["P", "4a", 0.3825, 0.417, 0.1282]], "relaxed_in": "r²SCAN+rVV10", "starting_structure": "a calculated one from the Alexandria database"}, "ground_state": {"method": "r²SCAN+rVV10", "program": "our DFT code", "energy_above_hull_meV_per_atom": 2, "magnetic_order": "none"}, "notes_on_the_results": {"notes": ["Charges from +3 to −3 were calculated, in a supercell of 48 atoms whose images lie 11.1 Å apart. There, at one mean-value k-point, away from Γ, VASP relaxed 23 defect structures with PBEsol, and then, with r²SCAN+rVV10, the best at each charge that the defect held. A relaxation stops, often at its first step in the second functional, once it is predicted to gain under 4 meV more in the first or 8 meV in the second, and that gain is counted. One that runs out of steps may have up to 50 meV left. The size correction (after Kumagai and Oba) uses a static permittivity of 13.4. Of two sites it is on the one that is lowest at a charge of +3, by 0.02 eV in PBEsol. Its other charges were started only there, and on another site its levels may differ.", "VASP then ran DD-RSH-CAM on six of the defect's structures and on the perfect cell, with the atoms held. Those are the states that were stable in r²SCAN or might become so, and the hybrid hasn't tested any other charge. The valence-band top is the perfect cell's highest level, moved by r²SCAN's step from its k-point to the true top, and the gap of 1.1 eV is DD-RSH-CAM's by our DFT code. DD-RSH-CAM's share of exact exchange falls from 100% at short range to 10% at long range, which is the inverse of the crystal's electronic permittivity, and is half way between at 0.4 Å.", "As the Fermi level rises through the gap, the defect's charge goes from +3 to +1, then −1. (+3/+1) lies 0.10 eV above the valence-band top and 1.02 eV below the conduction-band bottom. It takes more than one electron at once (negative U), and there the charge +2 lies 0.24 eV higher. (+1/−1) lies 0.89 eV above the valence-band top and 0.23 eV below the conduction-band bottom. It takes more than one electron at once, but there the charge 0 lies 0.07 eV higher, so near that a negative U isn't shown.", "Counting from the valence-band top, the study from r²SCAN+rVV10's energies, in HSE06's gap of 1.1 eV, has (+1/−1) at 0.73 eV. That puts (+1/−1) 0.33 eV below HSE06's conduction-band bottom.", "At a charge of +3, its 4 nearest In (at first 2.55 Å away) move about 0.5 Å outwards. At a charge of +1, its 4 nearest In (at first 2.55 Å away) move by up to 0.3 Å outwards and 0.5 Å inwards. At a charge of −1, its 4 nearest In (at first 2.55 Å away) move by 0.2 to 0.5 Å inwards.", "That near the valence-band top, and at so high a charge, (+3/+1) may not lie in the gap at all, given the error of the correction for the cell's size.", "The remaining notes are on the crystal's structure and ground state.", "At its size, the gap in r²SCAN+rVV10 is typically 20 to 40% too narrow, by our tests, and can be under half the real one."]}, "run_times": {"this_property": ["Our DFT code, r²SCAN DFPT permittivity and Born charges with their ground state (12 atoms, 5×5×5 k-mesh, further k-points of its own for the field's response): 3.8 min on 16 vCPUs (Intel Xeon).", "Our DFT code, RPA@r²SCAN dielectric matrix at one q-point with its ground state (12 atoms, 3 k-points, 1,318 empty bands, 150 eV screening cutoff): 2.4 min on 16 vCPUs (AMD EPYC).", "Our DFT code, DD-RSH-CAM single point (12 atoms, 60 k-points): 2.2 min on 16 vCPUs (AMD EPYC).", "Our DFT code, r²SCAN single point, 2 runs (12 atoms): 7 s (36 k-points) and 27 s (5×5×5 k-mesh) on 4 vCPUs.", "Our DFT code, r²SCAN single point with band energies, 2 runs (12 atoms): 12 s (4×4×4 k-mesh, bands at 4 k-points) and 39 s (80 k-points, bands at 129 k-points) on 4 vCPUs.", "Our DFT code, r²SCAN single point with band energies (12 atoms, 80 k-points, bands at 5 k-points): 8 s on 16 vCPUs (Intel Xeon).", "Our DFT code, HSE06 single point (12 atoms, 60 k-points): 3.5 min on 16 vCPUs (Intel Xeon).", "Our DFT code, r²SCAN DFPT Γ-point phonons, permittivity and Born charges with their ground state (12 atoms, 5×5×5 k-mesh, further k-points of its own for the field's response): 2.0 min on 16 vCPUs (AMD EPYC).", "pydefect, finite-size charge corrections, 31 runs: 1 to 3 s each on 4 vCPUs, summing to 76 s.", "Its runs, timed or not, include those on the perfect crystal, and the semilocal search for the defect's structures."]}}